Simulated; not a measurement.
{"formula": "Cu2AlSe3", "space_group": "Cc", "property": "plasma frequency and Fermi velocity", "method": {"name": "r²SCAN", "program": "The DFT code and BoltzTraP2 26.3.1", "known_error": "In our tests on 28 metals, its plasma frequencies missed the measured ones by 13% in the median and were mostly too high, most of all in the magnets Fe and FeSn, at 1.7 and 2.6 times the measured."}, "notes": ["BoltzTraP2 interpolated the bands from 654 irreducible k-points. The sums over the Fermi surface are at 300 K, without spin–orbit coupling. The plasma frequency is Drude's, unscreened. All electrons are taken to have one mean free path λ, which isn't calculated. Correlations that make electrons heavier are left out."], "values": {"plasma_frequency_eV": 2.51, "rms_fermi_velocity_1e5_m_per_s": 3.14, "resistivity_times_mean_free_path_1e-16_ohm_m2": 26.1, "lowest_plasma_frequency_eV": 2.16, "highest_plasma_frequency_eV": 2.93, "resistivity_times_mean_free_path_along_best_axis_1e-16_ohm_m2": 18.7, "resistivity_times_mean_free_path_along_worst_axis_1e-16_ohm_m2": 36.0}, "structure": {"cell": {"a": 6.813, "b": 11.774, "c": 6.74, "beta": 109.64}, "sites": [["Cu", "4a", 0, 0.083, 0], ["Cu", "4a", 0.013, 0.2496, 0.5025], ["Al", "4a", 0.0167, 0.4145, 0.0111], ["Se", "4a", 0.382, 0.0828, 0.1287], ["Se", "4a", 0.3845, 0.2512, 0.6281], ["Se", "4a", 0.3881, 0.4155, 0.1272]], "relaxed_in": "r²SCAN", "starting_structure": "a calculated one from the Open Quantum Materials Database"}, "ground_state": {"method": "r²SCAN", "program": "dft", "energy_above_hull_meV_per_atom": 0, "magnetic_order": "none"}, "notes_on_the_results": {"notes": ["The plasma frequency is 2.93 eV at 2° from c, 2.37 at 2° from the normal to the bc plane and 2.16 along b, with a root mean square of 2.51. On their own k-mesh, these sums have 0.52 states per eV and atom at the Fermi level.", "The resistivity times λ is 18.7 × 10⁻¹⁶ Ω m² along c, 29.8 normal to the bc plane and 36.0 along b, with a harmonic mean of 26.1."]}, "run_times": {"this_property": ["r²SCAN single point with band energies, 5 runs (12 atoms, 192 k-points): from 24 s (bands at 94 k-points) to 61 s (bands at 320 k-points) on 16 vCPUs (AMD EPYC), summing to 3.8 min.", "BoltzTraP2, band interpolation and Boltzmann transport, 3 runs (12 atoms, 5 bands): from 3 s (94 irreducible k-points) to 4 s (654 irreducible k-points) on 4 vCPUs (AMD EPYC), summing to 10 s.", "Together these used 62 vCPU-minutes."]}}